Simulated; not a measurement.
{"formula": "V3Pd6Pt2", "space_group": "P-1", "property": "Bader charges", "method": {"name": "r²SCAN, with Bader's analysis of the density", "program": "our DFT code", "known_error": "In our tests on over 100 crystals, our DFT code's and VASP's mean charges of an element differed by 0.01 e in the median, and by about 0.3 e at most, in perchlorates, where our DFT code's match a calculation with all the electrons."}, "notes": ["A Bader charge is not an oxidation state: in a salt it's usually smaller, and in an alloy it also counts how the atoms share the space.", "Our own script averages the atoms' charges, and gives any maximum of the density on a bond between two like atoms of a non-metal or metalloid to those atoms.", "Electrons between the atoms, as in an electride, count as an atom's unless the density has a maximum there.", "The values leave out spin–orbit coupling.", "The remaining notes are on the crystal's structure and ground state.", "r²SCAN can give a metal moments that are too large, or that the real one lacks, and can choose the wrong order."], "values": {"mean_charges_e": {"V": 1.2, "Pd": -0.35, "Pt": -0.74}, "mean_basin_volumes_Å3": {"V": 10.2, "Pd": 15.8, "Pt": 17.9}}, "structure": {"cell": {"a": 4.753, "b": 6.143, "c": 6.144, "alpha": 107.95, "beta": 97.01, "gamma": 104.82}, "sites": [["V", "1a", 0, 0, 0], ["V", "2i", 0.3755, 0.4644, 0.2618], ["Pd", "2i", 0.0841, 0.3629, 0.8194], ["Pd", "2i", 0.179, 0.7239, 0.6414], ["Pd", "2i", 0.2772, 0.1035, 0.4513], ["Pt", "2i", 0.4631, 0.8157, 0.087]], "relaxed_in": "r²SCAN", "starting_structure": "a calculated one from the Alexandria database"}, "ground_state": {"method": "r²SCAN", "program": "our DFT code", "energy_above_hull_meV_per_atom": 72, "magnetic_order": "antiferromagnetic"}, "run_times": {"this_property": ["Our DFT code, r²SCAN single point with Bader charges (22 atoms, 315 k-points, spin-polarised): 10 min on 16 vCPUs (Intel Xeon)."]}}